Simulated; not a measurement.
{"formula": "WMnIr2", "space_group": "I4/mmm", "property": "relaxed structure and formation energy", "method": {"name": "r²SCAN", "program": "dft", "known_error": "On magnetic metals in our tests, it missed measured formation enthalpies by 0.08 eV per atom and volumes by 2% on average. Its competing phases and elements may have used any of our builds. Put on one zero, their energies agreed within 0.13 meV per atom in nine of ten, but about one magnetic run in fifty ended in another state."}, "notes": ["A learned potential took the relaxation's first steps, and DFT finished it. No distortion of lower symmetry was looked for, except any that an order of spins or orbitals brings, so the crystal may be unstable against one.", "The values with spin–orbit coupling rest on a further run, with no atom moved and the spins started along c. All the others leave it out.", "The hull is built from a list of measured and predicted phases of these elements, in the same method. Most of those were relaxed by a learned potential and then loosely by DFT, which in a few left the potential's cell as it was.", "In our tests the cohesive energies of 22 transition metals missed by 0.4 eV per atom on average, and a compound carries its elements' errors in proportion.", "The states at the Fermi level are averaged over about 0.1 eV.", "The formation energy is relative to bcc W, antiferromagnetic δ-Mn (lower in r²SCAN than its usual form) and fcc Ir.", "Our list of phases has no other structure of this formula, so none was compared.", "r²SCAN can give a metal moments that are too large, or that the real one lacks, and can choose the wrong order."], "values": {"formation_energy_eV_per_atom": -0.33, "energy_above_hull_meV_per_atom": 56, "cohesive_energy_eV_per_atom": 6.69, "band_gap_eV": 0.0, "states_at_fermi_level_per_eV_per_atom": 0.64, "unenhanced_sommerfeld_coefficient_mJ_per_K2_per_mol_of_atoms": 1.51, "density_g_per_cm3": 18.12, "volume_Å3_per_atom": 14.27, "magnetic_order": "antiferromagnetic", "kind_of_order_is_decided_in_this_method": true, "net_moment_μB_per_formula_unit": 0.0, "formation_energy_with_spin_orbit_eV_per_atom": -0.328, "band_gap_with_spin_orbit_eV": 0.0, "states_at_fermi_level_with_spin_orbit_per_eV_per_atom": 0.61, "dimensions_of_bonding": 3, "is_polar": false, "nearest_neighbours_Å": {"Mn–Ir": 2.71, "W–Ir": 2.71}, "neighbours": {"W": "8 Ir at 2.71 Å and 4 Mn at 2.76 Å [cuboctahedron]", "Mn": "8 Ir at 2.71 Å and 4 W at 2.76 Å [cuboctahedron]", "Ir": "4 W at 2.71 Å, 4 Mn at 2.71 Å and 4 Ir at 2.76 Å [cuboctahedron]"}, "shortest_distances_of_other_pairs_Å": {"W–W": 3.9, "Mn–Mn": 3.9}, "lowest_mixture_of_other_formulas": [{"formula": "MnIr", "space_group": "P4/mmm", "share_of_atoms": 0.5, "formation_energy_eV_per_atom": -0.471, "structure_is_by_analogy": true}, {"formula": "WIr", "space_group": "Pmma", "share_of_atoms": 0.5, "formation_energy_eV_per_atom": -0.301, "structure_is_from": "the Materials Project"}], "energy_above_that_mixture_meV_per_atom": 56}, "structure": {"cell": {"a": 3.904, "c": 7.493}, "sites": [["W", "2a", 0, 0, 0], ["Mn", "2b", 0, 0, 0.5], ["Ir", "4d", 0, 0.5, 0.25]], "relaxed_in": "r²SCAN", "before_relaxation": {"source": "a calculated one from the Alexandria database", "space_group": "I4/mmm", "cell": {"a": 3.873, "c": 7.6}, "sites": [["W", "2a", 0, 0, 0], ["Mn", "2b", 0, 0, 0.5], ["Ir", "4d", 0, 0.5, 0.25]]}}, "run_times": {"relaxation_and_ground_state": ["The learned potential PET-OMat, first guess at the structure, which DFT may not use (4 atoms): 16 s on 4 vCPUs (AMD EPYC).", "r²SCAN single point, 8 runs (spin-polarised): from 8 s (4 atoms, 800 k-points, light settings) to 35 s (8 atoms, 432 k-points, light settings) on 4 vCPUs (Intel Xeon), summing to 2.3 min.", "r²SCAN single point, 4 runs (spin-polarised): from 17 s (8 atoms, 500 k-points, light settings) to 36 s (16 atoms, 864 k-points) on 16 vCPUs (Intel Xeon), summing to 97 s.", "r²SCAN relaxation (4 atoms, 800 k-points, spin-polarised, 6 steps): 18 s on 4 vCPUs (Intel Xeon).", "r²SCAN relaxation, 4 runs (spin-polarised): from 8 s (8 atoms, 384 k-points, 5 steps) to 33 s (8 atoms, 1,728 k-points, 4 steps) on 16 vCPUs (Intel Xeon), summing to 95 s.", "r²SCAN single point with band energies (8 atoms, 1,728 k-points, bands at 175 k-points, spin-polarised): 17 s on 16 vCPUs (Intel Xeon).", "r²SCAN single point with density of states (8 atoms, 216 k-points, 1,728-point k-mesh for the density of states, spin-polarised): 13 s on 16 vCPUs (Intel Xeon).", "r²SCAN+SOC single point with density of states (8 atoms, 216 k-points, 1,728-point k-mesh for the density of states): 31 s on 16 vCPUs (Intel Xeon).", "Together these used 79 vCPU-minutes."]}}